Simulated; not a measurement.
{"formula": "CsNdNb2O7", "space_group": "P4/mmm", "property": "electric field gradients and quadrupole couplings", "method": {"name": "r²SCAN", "program": "our DFT code", "known_error": "In our tests on 74 crystals, 83 quadrupole couplings of various elements lay typically 10% from the measured ones, and within 25% four times in five, though small ones can be far off."}, "notes": ["The gradients are for atoms at rest. Vzz is the tensor's principal value of largest size. A coupling is the size of eQVzz/h, for the isotope's tabulated quadrupole moment Q (Stone, IAEA, INDC(NDS)-0833, 2021). A site's number counts its element's sites in the structure's order.", "Any hyperfine field from the 4f moments of Nd is left out.", "The remaining notes are on the crystal's structure and ground state.", "Nd is calculated as trivalent, with its 4f electrons held in the core, so their moment and levels are left out. Its PAW file is pslibrary's, regenerated with an added f projector that was set by agreement with VASP.", "The gap in r²SCAN is typically 20 to 30% too narrow, by our tests."], "values": {"sites": {"Cs": {"Vzz_1e21_V_per_m2": 1.82, "asymmetry": 0.0, "isotope": "133Cs", "quadrupole_coupling_size_MHz": 0.151, "highest_NQR_line_MHz": 0.032}, "Nd": {"Vzz_1e21_V_per_m2": null}, "Nb": {"Vzz_1e21_V_per_m2": -6.98, "asymmetry": 0.0, "Vzz_axis": "along c (towards a neighbouring O)", "isotope": "93Nb", "quadrupole_coupling_size_MHz": 54.0, "highest_NQR_line_MHz": 9.0}, "O1": {"Vzz_1e21_V_per_m2": -0.23, "asymmetry": 0.0, "isotope": "17O", "quadrupole_coupling_size_MHz": 0.141, "highest_NQR_line_MHz": 0.042}, "O2": {"Vzz_1e21_V_per_m2": -4.66, "asymmetry": 0.0, "isotope": "17O", "quadrupole_coupling_size_MHz": 2.88, "highest_NQR_line_MHz": 0.865}, "O3": {"Vzz_1e21_V_per_m2": -2.94, "asymmetry": 0.35, "isotope": "17O", "quadrupole_coupling_size_MHz": 1.82, "highest_NQR_line_MHz": 0.534}}}, "structure": {"cell": {"a": 3.888, "c": 11.32}, "sites": [["Cs", "1a", 0, 0, 0], ["Nd", "1b", 0, 0, 0.5], ["Nb", "2h", 0.5, 0.5, 0.3025], ["O", "1d", 0.5, 0.5, 0.5], ["O", "2h", 0.5, 0.5, 0.1456], ["O", "4i", 0, 0.5, 0.3408]], "relaxed_in": "r²SCAN", "starting_structure": "a calculated one from the Open Quantum Materials Database"}, "ground_state": {"method": "r²SCAN", "program": "our DFT code", "energy_above_hull_meV_per_atom": 42, "magnetic_order_without_4f_moments": "none"}, "notes_on_the_results": {"notes": ["In 10²¹ V/m², Vzz comes out as +3.64 (asymmetry 0.00) at Nd. That isn't given as a value, since the 4f electrons are frozen as a round shell, which leaves out their own gradient.", "By Löwdin's projections, Nb's d orbitals hold 3.06 electrons, and dxy + dx²−y² − (dxz + dyz)/2 − dz² is −0.25, with z along the axis of Vzz. These counts move charge from anions to cations, so they compare only between sites with like neighbours, and to about 0.03 electron. A positive imbalance makes Vzz more positive, but uneven p orbitals, which aren't counted, often outweigh it.", "The remaining notes are on the crystal's structure and ground state.", "Another structure of this formula, a measured one (COD 1532290) in space group Pmc2_1, lies 29 meV per atom below the crystal."]}, "run_times": {"this_property": ["Our DFT code, r²SCAN single point with electric field gradients (11 atoms, 256 k-points): 11 s on 4 vCPUs (AMD EPYC).", "Our DFT code, r²SCAN single point (11 atoms, 256 k-points): 13 s on 4 vCPUs (AMD EPYC).", "Together these used 96 vCPU-seconds."]}}